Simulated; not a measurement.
{"material": "amorphous CaZrO₃ on 4H-SiC", "family": "amorphous insulators on GaN and silicon carbide", "design": {"channel": "4H-SiC", "host": "Zr", "guest": "Ca", "share": 0.5, "nitrogen": 0}, "what": "one periodic stack of amorphous CaZrO₃ and 4H-SiC(0001), with two interfaces", "formula": "Ca19Zr19C120H24O69Si120", "method": "Quenched from the melt with the learned potential PET-MAD, and partly relaxed in r²SCAN with the channel's inner planes held. The barriers use this stack's line-up, HSE06 edges for the channel, and dielectric-dependent PBE0 edges for the vibrating glass. The channel is two mirrored halves, whose backs are capped with hydrogen and face each other across a gap.", "check_against_measurements": {"summary": "Barriers for holes were compared with 18 photoemission values from three groups, mostly of simple oxides on GaN. A change of insulator within one group's values was 0.63 eV off, against 1.03 eV for predicting no change, but among the metal oxides alone it was hardly better than predicting no change. Barriers for electrons failed the same check (1.6 eV off, no better than no change), and oxynitrides, the interface's own dipole and the other properties are unchecked.", "properties": {"barrier for holes": {"bar": "missed, with an error in a change of 0.63 eV, where 0.5 was allowed and predicting no change gives 1.03", "least_change_taken_as_resolved": "0.65 eV"}}, "failed": {"barrier for electrons": "an error in a change of 1.63 eV, against a bar of 0.50 and 1.60 for predicting no change"}}, "known_limit": "Against 12 measured cases on GaN and SiC, ten of this method's conduction edges were within about 0.8 eV, as often high as low. MgO's was about 3 eV too low, and that of an oxide of Al and Ti 1.5 eV too high. So a change in the barrier for electrons between insulators was no better than predicting none.", "caveats": ["By our own rule, a cell is partly crystallised if its cations' strongest Bragg peak is over half a perfect crystal's. Glassy ones have 0.15 to 0.4 of it, and some lie between.", "The hybrid's gaps of these glasses can miss those of real films by about 2 eV either way. Silica's is 9.9 eV against a measured 8.9 (Afanas'ev and Stesmans, 2000), and MgO's barriers on GaN are 2.3 eV for holes and 0.1 for electrons, against a measured 1.2 and 2.8 (Supardan and colleagues, 2019)."], "quench_ps": 13.8, "partly_crystallised": false, "strongest_bragg_peak_of_the_cations": 0.33, "barriers_ev": {"electrons": -0.077, "holes": 2.792}, "r2scan_gap_at_one_k_point_ev": 1.615, "largest_force_left_ev_angstrom": 0.073, "structure_from_learned_potential": {"lattice_angstrom": [[9.228, 5.328, 0.0], [-9.228, 5.328, 0.0], [0.0, 0.0, 47.63]], "sites_fractional": [["Si", 0.9992, 0.5, 0.5758], ["Si", 0.1683, 0.8349, 0.5762], ["Si", 0.0011, 0.0014, 0.5761], ["Si", 0.166, 0.3352, 0.5765], ["Si", 0.3342, 0.6693, 0.5749], ["Si", 0.3345, 0.1703, 0.5764], ["Si", 0.5011, 0.503, 0.5758], ["Si", 0.6657, 0.8396, 0.574], ["Si", 0.5019, 0.0027, 0.575], ["Si", 0.6678, 0.3359, 0.5759], ["Si", 0.8382, 0.6691, 0.5753], ["Si", 0.8321, 0.1666, 0.5763], ["C", 0.1664, 0.6675, 0.5624], ["C", 0.3347, 0.0034, 0.563], ["C", 0.1679, 0.1694, 0.563], ["C", 0.3332, 0.5002, 0.5626], ["C", 0.4989, 0.836, 0.5613], ["C", 0.5006, 0.3359, 0.5627], ["C", 0.6681, 0.6702, 0.563], ["C", 0.8354, 0.003, 0.5622], ["C", 0.6682, 0.1692, 0.5624], ["C", 0.8335, 0.5007, 0.562], ["C", 0.0028, 0.8365, 0.5623], ["C", 0.9995, 0.3328, 0.563], ["Si", 0.1663, 0.6668, 0.5228], ["Si", 0.3334, 0.0006, 0.5229], ["Si", 0.1669, 0.1672, 0.523], ["Si", 0.333, 0.4995, 0.5228], ["Si", 0.4995, 0.8338, 0.5221], ["Si", 0.4998, 0.3336, 0.5229], ["Si", 0.6668, 0.6671, 0.5228], ["Si", 0.8341, 0.0008, 0.5226], ["Si", 0.6672, 0.1674, 0.5227], ["Si", 0.8333, 0.4999, 0.5226], ["Si", 0.0006, 0.834, 0.5228], ["Si", 0.9999, 0.333, 0.523], ["C", 0.1667, 0.5, 0.5094], ["C", 0.3333, 0.8333, 0.5094], ["C", 0.1667, 1.0, 0.5094], ["C", 0.3333, 0.3333, 0.5094], ["C", 0.5, 0.6667, 0.5094], ["C", 0.5, 0.1667, 0.5094], ["C", 0.6667, 0.5, 0.5094], ["C", 0.8333, 0.8333, 0.5094], ["C", 0.6667, 1.0, 0.5094], ["C", 0.8333, 0.3333, 0.5094], ["C", 0.0, 0.6667, 0.5094], ["C", 0.0, 0.1667, 0.5094], ["Si", 0.1667, 0.5, 0.4696], ["Si", 0.3333, 0.8333, 0.4696], ["Si", 0.1667, 1.0, 0.4696], ["Si", 0.3333, 0.3333, 0.4696], ["Si", 0.5, 0.6667, 0.4696], ["Si", 0.5, 0.1667, 0.4696], ["Si", 0.6667, 0.5, 0.4696], ["Si", 0.8333, 0.8333, 0.4696], ["Si", 0.6667, 1.0, 0.4696], ["Si", 0.8333, 0.3333, 0.4696], ["Si", 0.0, 0.6667, 0.4696], ["Si", 0.0, 0.1667, 0.4696], ["C", 0.1667, 0.6667, 0.4564], ["C", 0.3333, 0.0, 0.4564], ["C", 0.1667, 0.1667, 0.4564], ["C", 0.3333, 0.5, 0.4564], ["C", 0.5, 0.8333, 0.4564], ["C", 0.5, 0.3333, 0.4564], ["C", 0.6667, 0.6667, 0.4564], ["C", 0.8333, 0.0, 0.4564], ["C", 0.6667, 0.1667, 0.4564], ["C", 0.8333, 0.5, 0.4564], ["C", 0.0, 0.8333, 0.4564], ["C", 0.0, 0.3333, 0.4564], ["Si", 0.1667, 0.6667, 0.4168], ["Si", 0.3333, 0.0, 0.4168], ["Si", 0.1667, 0.1667, 0.4168], ["Si", 0.3333, 0.5, 0.4168], ["Si", 0.5, 0.8333, 0.4168], ["Si", 0.5, 0.3333, 0.4168], ["Si", 0.6667, 0.6667, 0.4168], ["Si", 0.8333, 0.0, 0.4168], ["Si", 0.6667, 0.1667, 0.4168], ["Si", 0.8333, 0.5, 0.4168], ["Si", 0.0, 0.8333, 0.4168], ["Si", 0.0, 0.3333, 0.4168], ["C", 1.0, 0.5, 0.4037], ["C", 0.1667, 0.8333, 0.4037], ["C", 0.0, 0.0, 0.4037], ["C", 0.1667, 0.3333, 0.4037], ["C", 0.3333, 0.6667, 0.4037], ["C", 0.3333, 0.1667, 0.4037], ["C", 0.5, 0.5, 0.4037], ["C", 0.6667, 0.8333, 0.4037], ["C", 0.5, 1.0, 0.4037], ["C", 0.6667, 0.3333, 0.4037], ["C", 0.8333, 0.6667, 0.4037], ["C", 0.8333, 0.1667, 0.4037], ["Si", 1.0, 0.5, 0.3639], ["Si", 0.1667, 0.8333, 0.3639], ["Si", 0.0, 0.0, 0.3639], ["Si", 0.1667, 0.3333, 0.3639], ["Si", 0.3333, 0.6667, 0.3639], ["Si", 0.3333, 0.1667, 0.3639], ["Si", 0.5, 0.5, 0.3639], ["Si", 0.6667, 0.8333, 0.3639], ["Si", 0.5, 1.0, 0.3639], ["Si", 0.6667, 0.3333, 0.3639], ["Si", 0.8333, 0.6667, 0.3639], ["Si", 0.8333, 0.1667, 0.3639], ["C", 0.1667, 0.6667, 0.3507], ["C", 0.3333, 0.0, 0.3507], ["C", 0.1667, 0.1667, 0.3507], ["C", 0.3333, 0.5, 0.3507], ["C", 0.5, 0.8333, 0.3507], ["C", 0.5, 0.3333, 0.3507], ["C", 0.6667, 0.6667, 0.3507], ["C", 0.8333, 0.0, 0.3507], ["C", 0.6667, 0.1667, 0.3507], ["C", 0.8333, 0.5, 0.3507], ["C", 0.0, 0.8333, 0.3507], ["C", 0.0, 0.3333, 0.3507], ["H", 0.1667, 0.6667, 0.3282], ["H", 0.3333, 0.0, 0.3282], ["H", 0.1667, 0.1667, 0.3282], ["H", 0.3333, 0.5, 0.3282], ["H", 0.5, 0.8333, 0.3282], ["H", 0.5, 0.3333, 0.3282], ["H", 0.6667, 0.6667, 0.3282], ["H", 0.8333, 0.0, 0.3282], ["H", 0.6667, 0.1667, 0.3282], ["H", 0.8333, 0.5, 0.3282], ["H", 0.0, 0.8333, 0.3282], ["H", 0.0, 0.3333, 0.3282], ["Si", 0.9987, 0.5018, 0.9998], ["Si", 0.1672, 0.8357, 0.9987], ["Si", 0.9997, 0.0009, 0.9998], ["Si", 0.1665, 0.3374, 0.0002], ["Si", 0.3339, 0.6691, 0.0003], ["Si", 0.3347, 0.1679, 0.0007], ["Si", 0.4985, 0.502, 0.0003], ["Si", 0.6659, 0.8331, 0.9999], ["Si", 0.4984, 0.0004, 0.9998], ["Si", 0.6662, 0.3358, 0.9992], ["Si", 0.8354, 0.6698, 0.9985], ["Si", 0.832, 0.1684, 0.9992], ["C", 0.1665, 0.6685, 0.0127], ["C", 0.3325, 0.0007, 0.0134], ["C", 0.1659, 0.1691, 0.0128], ["C", 0.3322, 0.5016, 0.0134], ["C", 0.5, 0.8342, 0.0133], ["C", 0.5, 0.3358, 0.0132], ["C", 0.6671, 0.6671, 0.0128], ["C", 0.8334, 0.0021, 0.0126], ["C", 0.6666, 0.1684, 0.0127], ["C", 0.8331, 0.5024, 0.0128], ["C", 0.0006, 0.8356, 0.0126], ["C", 0.9989, 0.3341, 0.0128], ["Si", 0.1666, 0.6672, 0.0525], ["Si", 0.333, 0.9998, 0.0527], ["Si", 0.1663, 0.167, 0.0527], ["Si", 0.3331, 0.5002, 0.053], ["Si", 0.5, 0.8335, 0.0528], ["Si", 0.5003, 0.3338, 0.0528], ["Si", 0.667, 0.6666, 0.0526], ["Si", 0.8333, 0.0005, 0.0526], ["Si", 0.6668, 0.1671, 0.0525], ["Si", 0.8332, 0.5006, 0.0524], ["Si", 0.0001, 0.8336, 0.0524], ["Si", 0.9995, 0.3332, 0.0527], ["C", 0.1667, 0.5, 0.066], ["C", 0.3333, 0.8333, 0.066], ["C", 0.1667, 1.0, 0.066], ["C", 0.3333, 0.3333, 0.066], ["C", 0.5, 0.6667, 0.066], ["C", 0.5, 0.1667, 0.066], ["C", 0.6667, 0.5, 0.066], ["C", 0.8333, 0.8333, 0.066], ["C", 0.6667, 1.0, 0.066], ["C", 0.8333, 0.3333, 0.066], ["C", 0.0, 0.6667, 0.066], ["C", 0.0, 0.1667, 0.066], ["Si", 0.1667, 0.5, 0.1057], ["Si", 0.3333, 0.8333, 0.1057], ["Si", 0.1667, 1.0, 0.1057], ["Si", 0.3333, 0.3333, 0.1057], ["Si", 0.5, 0.6667, 0.1057], ["Si", 0.5, 0.1667, 0.1057], ["Si", 0.6667, 0.5, 0.1057], ["Si", 0.8333, 0.8333, 0.1057], ["Si", 0.6667, 1.0, 0.1057], ["Si", 0.8333, 0.3333, 0.1057], ["Si", 0.0, 0.6667, 0.1057], ["Si", 0.0, 0.1667, 0.1057], ["C", 0.1667, 0.6667, 0.119], ["C", 0.3333, 0.0, 0.119], ["C", 0.1667, 0.1667, 0.119], ["C", 0.3333, 0.5, 0.119], ["C", 0.5, 0.8333, 0.119], ["C", 0.5, 0.3333, 0.119], ["C", 0.6667, 0.6667, 0.119], ["C", 0.8333, 0.0, 0.119], ["C", 0.6667, 0.1667, 0.119], ["C", 0.8333, 0.5, 0.119], ["C", 0.0, 0.8333, 0.119], ["C", 0.0, 0.3333, 0.119], ["Si", 0.1667, 0.6667, 0.1586], ["Si", 0.3333, 0.0, 0.1586], ["Si", 0.1667, 0.1667, 0.1586], ["Si", 0.3333, 0.5, 0.1586], ["Si", 0.5, 0.8333, 0.1586], ["Si", 0.5, 0.3333, 0.1586], ["Si", 0.6667, 0.6667, 0.1586], ["Si", 0.8333, 0.0, 0.1586], ["Si", 0.6667, 0.1667, 0.1586], ["Si", 0.8333, 0.5, 0.1586], ["Si", 0.0, 0.8333, 0.1586], ["Si", 0.0, 0.3333, 0.1586], ["C", 1.0, 0.5, 0.1717], ["C", 0.1667, 0.8333, 0.1717], ["C", 0.0, 0.0, 0.1717], ["C", 0.1667, 0.3333, 0.1717], ["C", 0.3333, 0.6667, 0.1717], ["C", 0.3333, 0.1667, 0.1717], ["C", 0.5, 0.5, 0.1717], ["C", 0.6667, 0.8333, 0.1717], ["C", 0.5, 1.0, 0.1717], ["C", 0.6667, 0.3333, 0.1717], ["C", 0.8333, 0.6667, 0.1717], ["C", 0.8333, 0.1667, 0.1717], ["Si", 1.0, 0.5, 0.2115], ["Si", 0.1667, 0.8333, 0.2115], ["Si", 0.0, 0.0, 0.2115], ["Si", 0.1667, 0.3333, 0.2115], ["Si", 0.3333, 0.6667, 0.2115], ["Si", 0.3333, 0.1667, 0.2115], ["Si", 0.5, 0.5, 0.2115], ["Si", 0.6667, 0.8333, 0.2115], ["Si", 0.5, 1.0, 0.2115], ["Si", 0.6667, 0.3333, 0.2115], ["Si", 0.8333, 0.6667, 0.2115], ["Si", 0.8333, 0.1667, 0.2115], ["C", 0.1667, 0.6667, 0.2247], ["C", 0.3333, 0.0, 0.2247], ["C", 0.1667, 0.1667, 0.2247], ["C", 0.3333, 0.5, 0.2247], ["C", 0.5, 0.8333, 0.2247], ["C", 0.5, 0.3333, 0.2247], ["C", 0.6667, 0.6667, 0.2247], ["C", 0.8333, 0.0, 0.2247], ["C", 0.6667, 0.1667, 0.2247], ["C", 0.8333, 0.5, 0.2247], ["C", 0.0, 0.8333, 0.2247], ["C", 0.0, 0.3333, 0.2247], ["H", 0.1667, 0.6667, 0.2472], ["H", 0.3333, 0.0, 0.2472], ["H", 0.1667, 0.1667, 0.2472], ["H", 0.3333, 0.5, 0.2472], ["H", 0.5, 0.8333, 0.2472], ["H", 0.5, 0.3333, 0.2472], ["H", 0.6667, 0.6667, 0.2472], ["H", 0.8333, 0.0, 0.2472], ["H", 0.6667, 0.1667, 0.2472], ["H", 0.8333, 0.5, 0.2472], ["H", 0.0, 0.8333, 0.2472], ["H", 0.0, 0.3333, 0.2472], ["O", 0.1785, 0.5544, 0.6618], ["O", 0.173, 0.5133, 0.916], ["O", 0.1925, 0.0414, 0.6665], ["Zr", 0.1519, 0.1511, 0.639], ["O", 0.3301, 0.3461, 0.9182], ["O", 0.8492, 0.672, 0.6092], ["O", 0.2783, 0.3469, 0.7343], ["O", 0.1682, 0.8341, 0.9647], ["O", 0.4236, 0.7297, 0.7755], ["O", 0.7593, 0.8989, 0.776], ["Zr", 0.1836, 0.1701, 0.9406], ["Ca", 0.3428, 0.9959, 0.639], ["O", 0.5125, 0.1388, 0.8951], ["O", 0.7578, 0.1631, 0.6694], ["Zr", 0.5593, 0.8905, 0.7523], ["O", 0.8511, 0.8712, 0.9075], ["Ca", 0.0247, 0.0771, 0.879], ["Ca", 0.0122, 0.6635, 0.6361], ["O", 0.3337, 0.1756, 0.6116], ["O", 0.7081, 0.0724, 0.7214], ["O", 0.5025, 0.2071, 0.6673], ["O", 0.4703, 0.5234, 0.8454], ["Ca", 0.6701, 0.696, 0.6927], ["O", 0.8956, 0.4724, 0.8548], ["Zr", 0.3226, 0.5291, 0.6392], ["Zr", 0.1456, 0.2618, 0.7674], ["O", 0.2905, 0.2163, 0.8651], ["O", 0.8329, 0.3352, 0.9101], ["O", 0.3405, 0.9785, 0.8403], ["Zr", 0.3188, 0.0354, 0.8795], ["O", 0.9961, 0.4896, 0.9657], ["O", 0.6536, 0.9729, 0.9128], ["Ca", 0.3941, 0.3023, 0.8205], ["O", 0.9772, 0.2164, 0.7983], ["O", 0.3276, 0.1685, 0.9665], ["Zr", 0.5634, 0.1016, 0.6971], ["O", 0.5122, 0.005, 0.6096], ["O", 0.1533, 0.5312, 0.8327], ["Ca", 0.9644, 0.3331, 0.6423], ["O", 0.1682, 0.038, 0.9099], ["Ca", 0.6663, 0.5091, 0.9393], ["O", 0.5424, 0.7311, 0.7248], ["Zr", 0.5453, 0.3693, 0.64], ["O", 0.6453, 0.4541, 0.892], ["Zr", 0.3563, 0.5323, 0.9367], ["Zr", 0.9526, 0.3892, 0.8188], ["Ca", 0.3814, 0.6441, 0.8193], ["O", 0.473, 0.1859, 0.7904], ["O", 0.1723, 0.835, 0.6104], ["Zr", 0.6576, 0.9991, 0.6374], ["O", 0.5633, 0.2714, 0.8435], ["O", 0.7615, 0.1934, 0.8353], ["Ca", 0.6297, 0.1592, 0.9359], ["O", 0.4896, 0.5072, 0.9657], ["O", 0.8194, 0.1567, 0.6112], ["Zr", 0.7787, 0.0208, 0.8148], ["O", 0.8736, 0.8821, 0.713], ["O", 0.342, 0.6668, 0.6088], ["O", 0.662, 0.859, 0.6082], ["O", 0.3412, 0.347, 0.6553], ["Ca", 0.3338, 0.2414, 0.6966], ["Ca", 0.3358, 0.8352, 0.9371], ["Ca", 0.3449, 0.0588, 0.7551], ["O", 0.4884, 0.616, 0.9037], ["Zr", 0.8031, 0.9763, 0.9364], ["O", 0.4193, 0.9253, 0.7267], ["O", 0.9932, 0.493, 0.6097], ["O", 0.7539, 0.9103, 0.6646], ["O", 0.1705, 0.3449, 0.9645], ["Ca", 0.0121, 0.8152, 0.9317], ["O", 0.4874, 0.6557, 0.6633], ["Ca", 0.4404, 0.5487, 0.7555], ["O", 0.6884, 0.5357, 0.6622], ["Ca", 0.6549, 0.8308, 0.8766], ["O", 0.0324, 0.1931, 0.6689], ["O", 0.5743, 0.9038, 0.832], ["Ca", 0.7018, 0.7143, 0.6328], ["O", 0.5044, 0.5073, 0.6109], ["Zr", 0.4504, 0.4247, 0.8806], ["O", 0.3399, 0.6667, 0.9656], ["O", 0.009, 0.0116, 0.6105], ["Ca", 0.1209, 0.6043, 0.8748], ["Ca", 0.3698, 0.7284, 0.6922], ["O", 0.6611, 0.3373, 0.9653], ["O", 0.304, 0.4059, 0.7909], ["Zr", 0.9908, 0.3572, 0.9356], ["Zr", 0.926, 0.955, 0.7508], ["O", 0.6589, 0.3363, 0.6102], ["O", 0.1645, 0.3367, 0.612], ["O", 0.2176, 0.827, 0.8958], ["O", 0.1316, 0.0602, 0.7676], ["O", 0.8414, 0.6748, 0.9644], ["O", 0.0036, 0.0062, 0.9645], ["O", 0.8788, 0.4308, 0.7863], ["O", 0.6737, 0.8368, 0.9659], ["O", 0.9744, 0.1429, 0.7361], ["Zr", 0.7159, 0.329, 0.8733], ["Zr", 0.8631, 0.0688, 0.6934], ["O", 0.5152, 0.2181, 0.7253], ["O", 0.8581, 0.9653, 0.8456], ["O", 0.0011, 0.1764, 0.9201], ["O", 0.8355, 0.171, 0.9639], ["Zr", 0.532, 0.089, 0.8214], ["Ca", 0.6924, 0.2726, 0.7623], ["O", 0.4921, 0.9952, 0.9662], ["O", 0.4821, 0.9372, 0.6672], ["O", 0.6238, 0.0549, 0.7831]]}, "structure_after_r2scan": {"lattice_angstrom": [[9.228, 5.328, 0.0], [-9.228, 5.328, 0.0], [0.0, 0.0, 47.63]], "sites_fractional": [["Si", 0.9979, 0.4989, 0.5759], ["Si", 0.1665, 0.8327, 0.5761], ["Si", 0.9995, 0.9994, 0.5757], ["Si", 0.1645, 0.333, 0.5763], ["Si", 0.3327, 0.6671, 0.575], ["Si", 0.3331, 0.1678, 0.5762], ["Si", 0.4992, 0.5004, 0.5757], ["Si", 0.6647, 0.838, 0.5737], ["Si", 0.5008, 0.0009, 0.5749], ["Si", 0.6662, 0.3343, 0.5757], ["Si", 0.8369, 0.6679, 0.575], ["Si", 0.8307, 0.165, 0.576], ["C", 0.1654, 0.6659, 0.5625], ["C", 0.3336, 0.0014, 0.5631], ["C", 0.1667, 0.1677, 0.563], ["C", 0.3319, 0.4987, 0.5627], ["C", 0.4976, 0.8341, 0.5614], ["C", 0.4992, 0.3339, 0.5627], ["C", 0.6666, 0.6686, 0.5631], ["C", 0.8342, 0.0016, 0.5621], ["C", 0.6669, 0.1679, 0.5624], ["C", 0.8324, 0.4994, 0.5621], ["C", 0.0016, 0.8351, 0.5621], ["C", 0.9983, 0.3317, 0.5632], ["Si", 0.1661, 0.6664, 0.5228], ["Si", 0.3332, 0.0002, 0.5229], ["Si", 0.1668, 0.167, 0.5229], ["Si", 0.3327, 0.4992, 0.5228], ["Si", 0.4992, 0.8334, 0.5221], ["Si", 0.4996, 0.3333, 0.5228], ["Si", 0.6665, 0.6668, 0.5228], ["Si", 0.8338, 0.0006, 0.5225], ["Si", 0.667, 0.1671, 0.5227], ["Si", 0.8332, 0.4997, 0.5227], ["Si", 0.0005, 0.8337, 0.5226], ["Si", 0.9995, 0.3327, 0.523], ["C", 0.1667, 0.5, 0.5094], ["C", 0.3333, 0.8333, 0.5094], ["C", 0.1667, 1.0, 0.5094], ["C", 0.3333, 0.3333, 0.5094], ["C", 0.5, 0.6667, 0.5094], ["C", 0.5, 0.1667, 0.5094], ["C", 0.6667, 0.5, 0.5094], ["C", 0.8333, 0.8333, 0.5094], ["C", 0.6667, 1.0, 0.5094], ["C", 0.8333, 0.3333, 0.5094], ["C", 0.0, 0.6667, 0.5094], ["C", 0.0, 0.1667, 0.5094], ["Si", 0.1667, 0.5, 0.4696], ["Si", 0.3333, 0.8333, 0.4696], ["Si", 0.1667, 1.0, 0.4696], ["Si", 0.3333, 0.3333, 0.4696], ["Si", 0.5, 0.6667, 0.4696], ["Si", 0.5, 0.1667, 0.4696], ["Si", 0.6667, 0.5, 0.4696], ["Si", 0.8333, 0.8333, 0.4696], ["Si", 0.6667, 1.0, 0.4696], ["Si", 0.8333, 0.3333, 0.4696], ["Si", 0.0, 0.6667, 0.4696], ["Si", 0.0, 0.1667, 0.4696], ["C", 0.1667, 0.6667, 0.4564], ["C", 0.3333, 0.0, 0.4564], ["C", 0.1667, 0.1667, 0.4564], ["C", 0.3333, 0.5, 0.4564], ["C", 0.5, 0.8333, 0.4564], ["C", 0.5, 0.3333, 0.4564], ["C", 0.6667, 0.6667, 0.4564], ["C", 0.8333, 0.0, 0.4564], ["C", 0.6667, 0.1667, 0.4564], ["C", 0.8333, 0.5, 0.4564], ["C", 0.0, 0.8333, 0.4564], ["C", 0.0, 0.3333, 0.4564], ["Si", 0.1667, 0.6667, 0.4168], ["Si", 0.3333, 0.0, 0.4168], ["Si", 0.1667, 0.1667, 0.4168], ["Si", 0.3333, 0.5, 0.4168], ["Si", 0.5, 0.8333, 0.4168], ["Si", 0.5, 0.3333, 0.4168], ["Si", 0.6667, 0.6667, 0.4168], ["Si", 0.8333, 0.0, 0.4168], ["Si", 0.6667, 0.1667, 0.4168], ["Si", 0.8333, 0.5, 0.4168], ["Si", 0.0, 0.8333, 0.4168], ["Si", 0.0, 0.3333, 0.4168], ["C", 1.0, 0.5, 0.4037], ["C", 0.1667, 0.8333, 0.4037], ["C", 0.0, 0.0, 0.4037], ["C", 0.1667, 0.3333, 0.4037], ["C", 0.3333, 0.6667, 0.4037], ["C", 0.3333, 0.1667, 0.4037], ["C", 0.5, 0.5, 0.4037], ["C", 0.6667, 0.8333, 0.4037], ["C", 0.5, 1.0, 0.4037], ["C", 0.6667, 0.3333, 0.4037], ["C", 0.8333, 0.6667, 0.4037], ["C", 0.8333, 0.1667, 0.4037], ["Si", 1.0, 0.5, 0.3639], ["Si", 0.1667, 0.8333, 0.3639], ["Si", 0.0, 0.0, 0.3639], ["Si", 0.1667, 0.3333, 0.3639], ["Si", 0.3333, 0.6667, 0.3639], ["Si", 0.3333, 0.1667, 0.3639], ["Si", 0.5, 0.5, 0.3639], ["Si", 0.6667, 0.8333, 0.3639], ["Si", 0.5, 1.0, 0.3639], ["Si", 0.6667, 0.3333, 0.3639], ["Si", 0.8333, 0.6667, 0.3639], ["Si", 0.8333, 0.1667, 0.3639], ["C", 0.1667, 0.6667, 0.3507], ["C", 0.3333, 0.0, 0.3507], ["C", 0.1667, 0.1667, 0.3507], ["C", 0.3333, 0.5, 0.3507], ["C", 0.5, 0.8333, 0.3507], ["C", 0.5, 0.3333, 0.3507], ["C", 0.6667, 0.6667, 0.3507], ["C", 0.8333, 0.0, 0.3507], ["C", 0.6667, 0.1667, 0.3507], ["C", 0.8333, 0.5, 0.3507], ["C", 0.0, 0.8333, 0.3507], ["C", 0.0, 0.3333, 0.3507], ["H", 0.1667, 0.6667, 0.3282], ["H", 0.3333, 0.0, 0.3282], ["H", 0.1667, 0.1667, 0.3282], ["H", 0.3333, 0.5, 0.3282], ["H", 0.5, 0.8333, 0.3282], ["H", 0.5, 0.3333, 0.3282], ["H", 0.6667, 0.6667, 0.3282], ["H", 0.8333, 0.0, 0.3282], ["H", 0.6667, 0.1667, 0.3282], ["H", 0.8333, 0.5, 0.3282], ["H", 0.0, 0.8333, 0.3282], ["H", 0.0, 0.3333, 0.3282], ["Si", 0.9992, 0.4992, 0.9996], ["Si", 0.1677, 0.8332, 0.9991], ["Si", 0.9998, 0.9978, 1.0], ["Si", 0.1672, 0.3346, 0.0002], ["Si", 0.3345, 0.6666, 0.0003], ["Si", 0.3355, 0.1656, 0.0008], ["Si", 0.499, 0.4996, 0.0004], ["Si", 0.6662, 0.831, 1.0], ["Si", 0.4984, 0.9976, 0.9999], ["Si", 0.6666, 0.3337, 0.9992], ["Si", 0.8351, 0.6668, 0.9988], ["Si", 0.8324, 0.1656, 0.9994], ["C", 0.1669, 0.6659, 0.0125], ["C", 0.3331, 0.9988, 0.0134], ["C", 0.1665, 0.1668, 0.0126], ["C", 0.3326, 0.4994, 0.0133], ["C", 0.5004, 0.832, 0.0132], ["C", 0.5005, 0.3338, 0.0131], ["C", 0.6673, 0.6652, 0.0128], ["C", 0.8338, 0.9998, 0.0126], ["C", 0.6669, 0.1662, 0.0124], ["C", 0.8338, 0.5001, 0.0127], ["C", 0.0008, 0.8331, 0.0126], ["C", 0.9996, 0.332, 0.0126], ["Si", 0.1666, 0.6666, 0.0525], ["Si", 0.3331, 0.9995, 0.0528], ["Si", 0.1663, 0.1666, 0.0527], ["Si", 0.3331, 0.4998, 0.053], ["Si", 0.4999, 0.8329, 0.0528], ["Si", 0.5004, 0.3335, 0.0528], ["Si", 0.6669, 0.6662, 0.0526], ["Si", 0.8334, 0.0, 0.0526], ["Si", 0.6668, 0.1666, 0.0524], ["Si", 0.8333, 0.5001, 0.0524], ["Si", 0.0001, 0.8331, 0.0525], ["Si", 0.9996, 0.3328, 0.0526], ["C", 0.1667, 0.5, 0.066], ["C", 0.3333, 0.8333, 0.066], ["C", 0.1667, 1.0, 0.066], ["C", 0.3333, 0.3333, 0.066], ["C", 0.5, 0.6667, 0.066], ["C", 0.5, 0.1667, 0.066], ["C", 0.6667, 0.5, 0.066], ["C", 0.8333, 0.8333, 0.066], ["C", 0.6667, 1.0, 0.066], ["C", 0.8333, 0.3333, 0.066], ["C", 0.0, 0.6667, 0.066], ["C", 0.0, 0.1667, 0.066], ["Si", 0.1667, 0.5, 0.1057], ["Si", 0.3333, 0.8333, 0.1057], ["Si", 0.1667, 1.0, 0.1057], ["Si", 0.3333, 0.3333, 0.1057], ["Si", 0.5, 0.6667, 0.1057], ["Si", 0.5, 0.1667, 0.1057], ["Si", 0.6667, 0.5, 0.1057], ["Si", 0.8333, 0.8333, 0.1057], ["Si", 0.6667, 1.0, 0.1057], ["Si", 0.8333, 0.3333, 0.1057], ["Si", 0.0, 0.6667, 0.1057], ["Si", 0.0, 0.1667, 0.1057], ["C", 0.1667, 0.6667, 0.119], ["C", 0.3333, 0.0, 0.119], ["C", 0.1667, 0.1667, 0.119], ["C", 0.3333, 0.5, 0.119], ["C", 0.5, 0.8333, 0.119], ["C", 0.5, 0.3333, 0.119], ["C", 0.6667, 0.6667, 0.119], ["C", 0.8333, 0.0, 0.119], ["C", 0.6667, 0.1667, 0.119], ["C", 0.8333, 0.5, 0.119], ["C", 0.0, 0.8333, 0.119], ["C", 0.0, 0.3333, 0.119], ["Si", 0.1667, 0.6667, 0.1586], ["Si", 0.3333, 0.0, 0.1586], ["Si", 0.1667, 0.1667, 0.1586], ["Si", 0.3333, 0.5, 0.1586], ["Si", 0.5, 0.8333, 0.1586], ["Si", 0.5, 0.3333, 0.1586], ["Si", 0.6667, 0.6667, 0.1586], ["Si", 0.8333, 0.0, 0.1586], ["Si", 0.6667, 0.1667, 0.1586], ["Si", 0.8333, 0.5, 0.1586], ["Si", 0.0, 0.8333, 0.1586], ["Si", 0.0, 0.3333, 0.1586], ["C", 1.0, 0.5, 0.1717], ["C", 0.1667, 0.8333, 0.1717], ["C", 0.0, 0.0, 0.1717], ["C", 0.1667, 0.3333, 0.1717], ["C", 0.3333, 0.6667, 0.1717], ["C", 0.3333, 0.1667, 0.1717], ["C", 0.5, 0.5, 0.1717], ["C", 0.6667, 0.8333, 0.1717], ["C", 0.5, 1.0, 0.1717], ["C", 0.6667, 0.3333, 0.1717], ["C", 0.8333, 0.6667, 0.1717], ["C", 0.8333, 0.1667, 0.1717], ["Si", 1.0, 0.5, 0.2115], ["Si", 0.1667, 0.8333, 0.2115], ["Si", 0.0, 0.0, 0.2115], ["Si", 0.1667, 0.3333, 0.2115], ["Si", 0.3333, 0.6667, 0.2115], ["Si", 0.3333, 0.1667, 0.2115], ["Si", 0.5, 0.5, 0.2115], ["Si", 0.6667, 0.8333, 0.2115], ["Si", 0.5, 1.0, 0.2115], ["Si", 0.6667, 0.3333, 0.2115], ["Si", 0.8333, 0.6667, 0.2115], ["Si", 0.8333, 0.1667, 0.2115], ["C", 0.1667, 0.6667, 0.2247], ["C", 0.3333, 0.0, 0.2247], ["C", 0.1667, 0.1667, 0.2247], ["C", 0.3333, 0.5, 0.2247], ["C", 0.5, 0.8333, 0.2247], ["C", 0.5, 0.3333, 0.2247], ["C", 0.6667, 0.6667, 0.2247], ["C", 0.8333, 0.0, 0.2247], ["C", 0.6667, 0.1667, 0.2247], ["C", 0.8333, 0.5, 0.2247], ["C", 0.0, 0.8333, 0.2247], ["C", 0.0, 0.3333, 0.2247], ["H", 0.1667, 0.6667, 0.2472], ["H", 0.3333, 0.0, 0.2472], ["H", 0.1667, 0.1667, 0.2472], ["H", 0.3333, 0.5, 0.2472], ["H", 0.5, 0.8333, 0.2472], ["H", 0.5, 0.3333, 0.2472], ["H", 0.6667, 0.6667, 0.2472], ["H", 0.8333, 0.0, 0.2472], ["H", 0.6667, 0.1667, 0.2472], ["H", 0.8333, 0.5, 0.2472], ["H", 0.0, 0.8333, 0.2472], ["H", 0.0, 0.3333, 0.2472], ["O", 0.1776, 0.5449, 0.6622], ["O", 0.173, 0.5047, 0.9154], ["O", 0.1867, 0.0321, 0.6658], ["Zr", 0.1482, 0.1446, 0.6384], ["O", 0.3263, 0.3371, 0.9179], ["O", 0.8459, 0.6709, 0.6089], ["O", 0.2702, 0.3421, 0.7331], ["O", 0.1697, 0.8317, 0.9649], ["O", 0.4227, 0.7085, 0.7751], ["O", 0.7601, 0.8815, 0.7753], ["Zr", 0.1842, 0.1619, 0.941], ["Ca", 0.3391, 0.9874, 0.6386], ["O", 0.5105, 0.1275, 0.8958], ["O", 0.7541, 0.1565, 0.6701], ["Zr", 0.557, 0.8714, 0.7519], ["O", 0.8521, 0.8626, 0.908], ["Ca", 0.0248, 0.0658, 0.8795], ["Ca", 0.0046, 0.6625, 0.636], ["O", 0.3327, 0.1714, 0.6116], ["O", 0.7039, 0.0651, 0.7222], ["O", 0.4992, 0.1985, 0.6676], ["O", 0.4619, 0.5029, 0.845], ["Ca", 0.6718, 0.6902, 0.6914], ["O", 0.8917, 0.4539, 0.8539], ["Zr", 0.3199, 0.5223, 0.6386], ["Zr", 0.1443, 0.2481, 0.7662], ["O", 0.2889, 0.2013, 0.8652], ["O", 0.834, 0.3265, 0.9099], ["O", 0.3389, 0.9642, 0.8402], ["Zr", 0.3174, 0.0221, 0.8798], ["O", 0.9974, 0.486, 0.9652], ["O", 0.6596, 0.97, 0.9124], ["Ca", 0.3896, 0.2799, 0.8208], ["O", 0.9746, 0.2021, 0.7967], ["O", 0.33, 0.1652, 0.9664], ["Zr", 0.558, 0.088, 0.6968], ["O", 0.5111, 0.0026, 0.6096], ["O", 0.1474, 0.5147, 0.8315], ["Ca", 0.9621, 0.3304, 0.642], ["O", 0.1689, 0.0275, 0.9104], ["Ca", 0.6651, 0.5053, 0.9393], ["O", 0.5451, 0.7155, 0.7247], ["Zr", 0.5396, 0.36, 0.6399], ["O", 0.6444, 0.4425, 0.8916], ["Zr", 0.3559, 0.5254, 0.937], ["Zr", 0.9469, 0.3723, 0.8178], ["Ca", 0.3785, 0.6257, 0.8192], ["O", 0.4724, 0.1654, 0.7905], ["O", 0.1683, 0.8316, 0.6102], ["Zr", 0.657, 0.9959, 0.6366], ["O", 0.5636, 0.254, 0.8434], ["O", 0.762, 0.1754, 0.834], ["Ca", 0.6321, 0.1547, 0.9369], ["O", 0.4894, 0.5019, 0.9657], ["O", 0.818, 0.154, 0.6111], ["Zr", 0.7773, 0.0028, 0.8142], ["O", 0.8742, 0.8711, 0.7118], ["O", 0.3397, 0.6632, 0.6091], ["O", 0.6607, 0.8557, 0.6081], ["O", 0.3373, 0.3388, 0.6555], ["Ca", 0.3253, 0.2282, 0.6964], ["Ca", 0.3344, 0.8293, 0.9376], ["Ca", 0.34, 0.0331, 0.7558], ["O", 0.4919, 0.6048, 0.9038], ["Zr", 0.8056, 0.9706, 0.9368], ["O", 0.4157, 0.9044, 0.7268], ["O", 0.9921, 0.4928, 0.61], ["O", 0.7508, 0.9041, 0.6645], ["O", 0.1708, 0.34, 0.9642], ["Ca", 0.0108, 0.8063, 0.9328], ["O", 0.4854, 0.6472, 0.6629], ["Ca", 0.444, 0.5313, 0.755], ["O", 0.6856, 0.5277, 0.6617], ["Ca", 0.6582, 0.8229, 0.8776], ["O", 0.0279, 0.186, 0.6682], ["O", 0.574, 0.8862, 0.8321], ["Ca", 0.6945, 0.706, 0.6321], ["O", 0.4996, 0.5014, 0.6109], ["Zr", 0.4478, 0.412, 0.881], ["O", 0.3395, 0.661, 0.9654], ["O", 0.0055, 0.0074, 0.6102], ["Ca", 0.1153, 0.5909, 0.8743], ["Ca", 0.3657, 0.7142, 0.6921], ["O", 0.6626, 0.3353, 0.9651], ["O", 0.3069, 0.3841, 0.79], ["Zr", 0.9925, 0.3506, 0.9361], ["Zr", 0.9259, 0.9403, 0.7496], ["O", 0.6562, 0.333, 0.6102], ["O", 0.1623, 0.3323, 0.6119], ["O", 0.2162, 0.8142, 0.8952], ["O", 0.1339, 0.049, 0.7654], ["O", 0.8393, 0.6699, 0.9645], ["O", 0.0029, 0.0009, 0.9645], ["O", 0.8709, 0.4144, 0.7853], ["O", 0.6737, 0.8338, 0.9658], ["O", 0.9698, 0.1285, 0.7354], ["Zr", 0.7137, 0.3161, 0.874], ["Zr", 0.861, 0.0628, 0.6931], ["O", 0.5018, 0.1957, 0.7257], ["O", 0.86, 0.9546, 0.8453], ["O", 0.0018, 0.1685, 0.92], ["O", 0.8366, 0.1661, 0.9638], ["Zr", 0.5314, 0.071, 0.8218], ["Ca", 0.687, 0.245, 0.7614], ["O", 0.492, 0.9897, 0.9661], ["O", 0.4774, 0.927, 0.6672], ["O", 0.6189, 0.0315, 0.7831]]}, "definitions": "The barrier for holes is the channel's valence edge less the insulator's, and that for electrons is the insulator's conduction edge less the channel's. By our own rule, the glass's valence edge passes over one filled level for every 20 anions, which in oxides usually puts it 0.2 to 0.7 eV under the highest, and with nitrogen can put it further. Its conduction edge passes over up to as many empty levels that are spread over fewer than ten atoms.", "run_times": ["r²SCAN and HSE06 on the channel's crystal (8 atoms): 8 s on 16 vCPUs (Intel Xeon).", "melt, quench and vibrations of the glass with PET-MAD, 6 runs (105 atoms): 1,659 to 1,747 s each on 4 vCPUs (AMD EPYC).", "r²SCAN relaxation of the glass in the DFT code, 6 runs (105 atoms): 138 to 1,186 s each on 16 vCPUs (AMD EPYC, Intel Xeon).", "levels of the glass in the DFT code, once with HSE06 and twice with dielectric-dependent PBE0, 6 runs (105 atoms): 215 to 471 s each on 16 vCPUs (AMD EPYC, Intel Xeon).", "melt and quench of the insulator on the channel with PET-MAD, 10 runs (275 atoms): 671 to 1,191 s each on 16 vCPUs (AMD EPYC, Intel Xeon).", "r²SCAN relaxation of the stack in the DFT code, 10 runs (371 atoms): 197 to 833 s each on 16 vCPUs (AMD EPYC, Intel Xeon)."]}